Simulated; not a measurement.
{"formula": "HfO2", "space_group": "P2_1/c", "property": "electric field gradients and quadrupole couplings", "method": {"name": "r²SCAN", "program": "dft", "known_error": "In our tests on 74 crystals, 83 quadrupole couplings of various elements lay typically 10% from the measured ones, and within 25% four times in five, though small ones can be far off."}, "notes": ["The gradients are for atoms at rest. Vzz is the tensor's principal value of largest size. A coupling is the size of eQVzz/h, for the isotope's tabulated quadrupole moment Q (Stone, IAEA, INDC(NDS)-0833, 2021). A site's number counts its element's sites in the structure's order.", "Spin–orbit coupling is left out, which can move the gradients at and beside Hf. In our tests it moved some heavy elements' by next to nothing, and Bi's in Bi₂Se₃ by over half.", "The remaining notes are on the crystal's structure and ground state.", "The gap in r²SCAN is typically 20 to 30% too narrow, by our tests."], "caution": "Some of these results are doubtful; see the notes after them.", "structure": {"cell": {"a": 5.114, "b": 5.181, "c": 5.296, "beta": 99.49}, "sites": [["Hf", "4e", 0.2238, 0.0419, 0.2919], ["O", "4e", 0.0521, 0.7424, 0.5214], ["O", "4e", 0.4302, 0.1665, 0.6558]], "relaxed_in": "r²SCAN", "starting_structure": "a measured one from the Crystallography Open Database"}, "values": {"sites": {"Hf": {"Vzz_1e21_V_per_m2": 12.5, "asymmetry": 0.12, "isotope": "177Hf", "quadrupole_coupling_size_MHz": 1015, "highest_NQR_line_MHz": 217}, "O1": {"Vzz_1e21_V_per_m2": 1.13, "asymmetry": 0.83, "Vzz_axis": "at 63° to its shortest bond (to Hf)", "isotope": "17O", "quadrupole_coupling_size_MHz": 0.698, "highest_NQR_line_MHz": 0.19}, "O2": {"Vzz_1e21_V_per_m2": 1.21, "asymmetry": 0.93, "Vzz_axis": "towards a neighbouring Hf", "isotope": "17O", "quadrupole_coupling_size_MHz": 0.751, "highest_NQR_line_MHz": 0.201}}}, "ground_state": {"method": "r²SCAN", "program": "dft", "energy_above_hull_meV_per_atom": 0, "magnetic_order": "none"}, "notes_on_the_results": {"notes": ["By Löwdin's projections, O1's p orbital along the axis of Vzz holds 1.67 electrons, and the two across it 1.68 each on average; O2's p orbital along the axis of Vzz holds 1.63 electrons, and the two across it 1.68 each on average. These counts move charge from anions to cations, so they compare only between sites with like neighbours, and to about 0.03 electron. So small an imbalance says little about the gradient.", "Where the asymmetry is near 1, Vzz's sign and axis say little."]}, "run_times": {"this_property": ["r²SCAN single point with electric field gradients (12 atoms, 280 k-points): 29 s on 4 vCPUs (AMD EPYC).", "r²SCAN single point (12 atoms, 280 k-points): 15 s on 4 vCPUs (AMD EPYC).", "Together these used 2.9 vCPU-minutes."]}}